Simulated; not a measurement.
{"formula": "Ti6ZnBi", "space_group": "P-6m2", "property": "magnetic ground state among collinear orders", "method": {"name": "r²SCAN", "program": "dft", "known_error": "On metals with no moment on V to Ni or in an f shell in our tests, it told rightly whether a magnet has a net moment or is an antiferromagnet in 4 of 7, gave moments to 7 of 18 that have no magnetic order, and made weak magnets' moments several times too large. Its competing phases and elements may have used any of our builds. Put on one zero, their energies agreed within 0.13 meV per atom in nine of ten, but about one magnetic run in fifty ended in another state."}, "notes": ["The moments are spins alone, and a site's is that within a sphere whose radius is about 0.4 of its atom's shortest bond.", "A label such as Ti1 counts that element's sites, in the structure's order.", "The values with spin–orbit coupling rest on a further run, with no atom moved and the spins started along c. All the others leave it out.", "The polarisation is averaged over about 0.1 eV."], "caution": "Some of these results are doubtful; see the notes after them.", "values": {"magnetic_order": "ferrimagnetic", "kind_of_order_is_decided_in_this_method": true, "net_moment_μB_per_formula_unit": 0.32, "magnetisation_T": 0.027, "site_moments_μB": {"Ti1": 0.6, "Ti2": -0.52}, "spin_polarisation_at_fermi_level_percent": 18, "with_spin_orbit": {"sizes_of_spin_moments_μB": {"Ti": 0.56}, "net_spin_moment_μB_per_formula_unit": 0.41}, "without_it_on_the_same_k_points": {"sizes_of_spin_moments_μB": {"Ti": {"from": 0.51, "to": 0.61}}, "net_spin_moment_μB_per_formula_unit": 0.42}, "list_of_orders": [{"order": "the ground state's order (spins opposed in all of the Ti1–Ti2 pairs at 2.90 Å)", "energy_meV_per_magnetic_atom": -2.1}, {"order": "no moments", "energy_meV_per_magnetic_atom": 0}]}, "structure": {"cell": {"a": 5.84, "c": 4.778}, "sites": [["Ti", "3j", 0.5053, 0.4947, 0], ["Ti", "3k", 0.8339, 0.1661, 0.5], ["Zn", "1a", 0, 0, 0], ["Bi", "1d", "1/3", "2/3", 0.5]], "relaxed_in": "r²SCAN", "starting_structure": "a calculated one from the Alexandria database"}, "ground_state": {"method": "r²SCAN", "program": "dft", "energy_above_hull_meV_per_atom": 57}, "notes_on_the_results": {"notes": ["By their coarse meshes of k-points, the list's energies can be several meV off.", "Spins are parallel out to 2.83 Å, and opposed in all of the Ti1–Ti2 pairs at 2.91 Å and in none of the Ti2–Ti2 pairs at 2.93 Å. DFT often gives a metal weak moments that the real one lacks, so this one's may not be real.", "This is the lowest state found from three collinear starts. The list's distances and energies, per Ti, are from rougher runs with fewer k-points, on the structure relaxed from parallel spins. With the two compared states relaxed and with the full k-points, this state lies 5.0 meV per Ti below the state without moments."]}}